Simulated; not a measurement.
{"formula": "Ba3Cu3Sc3InO12", "space_group": "I222", "property": "effective masses", "method": {"name": "r²SCAN without spin–orbit coupling or phonons, as the bare bands' conductivity masses, averaged over each edge's carriers at 300 K", "program": "The DFT code and BoltzTraP2 26.3.1"}, "notes": ["A carrier's mass is the harmonic mean over directions.", "The distance to the next band is the least at one k-point, among the states within 0.1 eV of the edge.", "A density-of-states mass is that of one band with both spins which would hold as many carriers.", "Spin–orbit coupling on its heavy atoms can change the masses markedly.", "The moments are held in their order, which a real crystal may have lost at 300 K. Another order, even of nearly the same energy, can halve or double a heavy mass.", "Coordinates of k are in the reciprocal axes of the conventional cell.", "The remaining notes are on the crystal's structure and ground state.", "r²SCAN can choose the wrong magnetic order, or give one to a crystal that really has none."], "caution": "Some of these results are doubtful; see the notes after them.", "values": {"electron_mass_mₑ": 3.7, "electron_masses_by_direction_mₑ": {"along a": 2.1, "along b": 5.9, "along c": 6.0}, "electron_density_of_states_mass_mₑ": 1.7, "effective_density_of_conduction_states_at_300_K_per_cm3": 5.6e+19, "conduction_bottom_at": "Γ", "distance_to_the_next_conduction_band_of_its_spin_eV": 0.06, "distance_to_the_conduction_bottom_of_the_other_spin_eV": 1.74, "hole_mass_mₑ": 4.6, "hole_masses_by_direction_mₑ": {"along a": 4.5, "along b": 4.6, "along c": 4.8}, "hole_density_of_states_mass_mₑ": 3.0, "effective_density_of_valence_states_at_300_K_per_cm3": 1.3e+20, "valence_top_at": "zone-boundary point k = (0, 0, 1)", "distance_to_the_next_valence_band_of_its_spin_eV": 0.0, "distance_to_the_valence_top_of_the_other_spin_eV": 0.89}, "structure": {"cell": {"a": 8.416, "b": 11.935, "c": 12.008}, "sites": [["Ba", "4e", 0.2515, 0, 0], ["Ba", "8k", 0.2493, 0.2232, 0.2783], ["Cu", "2c", 0, 0, 0.5], ["Cu", "2d", 0, 0.5, 0], ["Cu", "8k", 0.248, 0.1056, 0.6029], ["Sc", "4g", 0, 0.2404, 0], ["Sc", "4h", 0.5, 0.2433, 0], ["Sc", "4i", 0, 0, 0.2416], ["In", "4j", 0, 0.5, 0.2578], ["O", "8k", 0.0009, 0.1274, 0.1276], ["O", "8k", 0.0018, 0.3685, 0.3745], ["O", "8k", 0.0187, 0.1151, 0.6149], ["O", "8k", 0.0221, 0.3844, 0.1136], ["O", "8k", 0.2461, 0.0032, 0.7334], ["O", "8k", 0.2493, 0.2641, 0.0008]], "relaxed_in": "r²SCAN", "starting_structure": "a calculated one from the Materials Project"}, "ground_state": {"method": "r²SCAN", "program": "dft", "energy_above_hull_meV_per_atom": 0, "magnetic_order": "ferromagnetic", "kind_of_order_is_decided_in_this_method": false}, "notes_on_the_results": {"notes": ["The gap of these bands, 1.18 eV, is well under HSE06's, 3.03, but HSE06 can overstate the gaps of such compounds, so either may be the nearer.", "The remaining notes are on the crystal's structure and ground state.", "The magnetic order is undecided, since the lowest states are too close to rank with confidence.", "The gap depends on the order: in r²SCAN and on the same k-points, another state, with opposed spins and no net moment, has a gap that is 0.15 eV wider.", "Without a U, the gap in r²SCAN of a compound with moments on an open d shell can be several times too narrow."], "on_the_method": {"known_error": "We have no test on magnets or on bands as narrow as its electrons' and holes', whose masses depend strongly on the functional, and whose real carriers often hop as small polarons."}}, "run_times": {"this_property": ["r²SCAN single point with band energies, 7 runs (44 atoms, 96 k-points, spin-polarised): from 1.7 min (bands at 24 k-points) to 6.2 min (bands at 160 k-points) on 16 vCPUs (AMD EPYC), summing to 31 min.", "BoltzTraP2, band interpolation and Boltzmann transport (44 atoms, 12 bands, 168 irreducible k-points): 6 s on 4 vCPUs (AMD EPYC).", "Together these used 8.2 vCPU-hours."]}}